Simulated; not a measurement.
{"formula": "KAuSn3", "space_group": "I4mm", "property": "relaxed structure and formation energy", "method": {"name": "r²SCAN", "program": "dft", "known_error": "On alloys and other crystals with few anions or none in our tests, it missed measured formation enthalpies by 0.05 eV per atom and volumes by 1.5% on average. Its competing phases and elements may have used any of our builds. Put on one zero, their energies agreed within 0.13 meV per atom in nine of ten, but about one magnetic run in fifty ended in another state."}, "notes": ["A learned potential took the relaxation's first steps, and DFT finished it. No distortion of lower symmetry was looked for, except any that an order of spins or orbitals brings, so the crystal may be unstable against one.", "The values with spin–orbit coupling rest on a further run, with no atom moved. All the others leave it out.", "The hull is built from a list of measured and predicted phases of these elements, in the same method. Most of those were relaxed by a learned potential and then loosely by DFT, which in a few left the potential's cell as it was.", "In our tests the cohesive energies of 22 transition metals missed by 0.4 eV per atom on average, and a compound carries its elements' errors in proportion.", "The states at the Fermi level are averaged over about 0.1 eV.", "A label such as Sn1 counts that element's sites, in the structure's order.", "The formation energy is relative to bcc K, fcc Au and grey Sn.", "Our list of phases has no other structure of this formula, so none was compared.", "r²SCAN puts grey tin, the reference for Sn, about 0.1 eV per atom too far below white tin, the metal (against the real difference in Mehl et al., arXiv:2010.07168). So a metal's formation energy can be about 0.1 eV too high for each Sn atom, as our fit to measured intermetallics also finds, with a wide scatter. That changes its energy above the hull only where elemental Sn is a competing phase."], "structure": {"cell": {"a": 4.935, "c": 11.639}, "sites": [["K", "2a", 0, 0, 0], ["Au", "2a", 0, 0, 0.3692], ["Sn", "2a", 0, 0, 0.6027], ["Sn", "4b", 0, 0.5, 0.2561]], "relaxed_in": "r²SCAN", "before_relaxation": {"source": "a calculated one from the Alexandria database", "space_group": "I4mm", "cell": {"a": 4.929, "c": 11.982}, "sites": [["K", "2a", 0, 0, 0], ["Au", "2a", 0, 0, 0.3758], ["Sn", "2a", 0, 0, 0.6052], ["Sn", "4b", 0, 0.5, 0.2583]]}}, "values": {"formation_energy_eV_per_atom": -0.267, "energy_above_hull_meV_per_atom": 0, "cohesive_energy_eV_per_atom": 3.08, "band_gap_eV": 0.0, "states_at_fermi_level_per_eV_per_atom": 0.4, "unenhanced_sommerfeld_coefficient_mJ_per_K2_per_mol_of_atoms": 0.94, "density_g_per_cm3": 6.94, "volume_Å3_per_atom": 28.34, "magnetic_order": "none", "formation_energy_with_spin_orbit_eV_per_atom": -0.273, "band_gap_with_spin_orbit_eV": 0.0, "states_at_fermi_level_with_spin_orbit_per_eV_per_atom": 0.38, "dimensions_of_bonding": 3, "is_polar": true, "nearest_neighbours_Å": {"Au–Sn": 2.72, "K–Sn": 3.69}, "neighbours": {"K": "12 Sn (4 at 3.69, 4 at 3.76 and 4 at 3.87 Å) and 4 Au at 3.81 Å [1 more Sn at 4.62 Å]", "Au": "5 Sn (1 at 2.72 and 4 at 2.80 Å) and 4 K at 3.81 Å", "Sn1": "1 Au at 2.72 Å, 4 Sn at 3.05 Å and 4 K at 3.69 Å", "Sn2": "2 Au at 2.80 Å, 6 Sn (2 at 3.05 and 4 at 3.49 Å) and 4 K (2 at 3.76 and 2 at 3.87 Å) [distorted cuboctahedron]"}, "lowest_mixture_of_other_formulas": [{"formula": "K3AuSn4", "space_group": "Pmmn", "share_of_atoms": 0.436, "formation_energy_eV_per_atom": -0.387, "structure_is_from": "the Materials Project"}, {"formula": "KAu4Sn6", "space_group": "Fddd", "share_of_atoms": 0.4, "formation_energy_eV_per_atom": -0.213, "structure_is_from": "the Materials Project"}, {"formula": "Sn", "share_of_atoms": 0.164}], "energy_above_that_mixture_meV_per_atom": -13}, "notes_on_the_results": {"notes": ["The relaxed crystal is itself among the listed phases, one from Alexandria.", "No moments survive from a start with parallel spins."]}, "run_times": {"relaxation_and_ground_state": ["The learned potential PET-MAD, first guess at the structure, which DFT may not use (5 atoms): 16 s on 4 vCPUs (AMD EPYC).", "r²SCAN single point, 4 runs (5 atoms): from 5 s (243 k-points, light settings) to 15 s (600 k-points) on 4 vCPUs (Intel Xeon), summing to 47 s.", "r²SCAN relaxation (5 atoms, 256 k-points, 5 steps): 17 s on 4 vCPUs (Intel Xeon).", "r²SCAN single point with band energies (5 atoms, 400 k-points, bands at 153 k-points): 38 s on 4 vCPUs (Intel Xeon).", "r²SCAN single point with density of states (5 atoms, 147 k-points, 1,176-point k-mesh for the density of states): 16 s on 4 vCPUs (Intel Xeon).", "r²SCAN+SOC single point with density of states (5 atoms, 147 k-points, 1,176-point k-mesh for the density of states): 27 s on 16 vCPUs (Intel Xeon).", "Together these used 16 vCPU-minutes."]}}